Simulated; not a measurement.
{"formula": "Fe5CoIr6", "space_group": "C2/m", "property": "orbital make-up of the electronic states", "method": {"name": "r²SCAN, with Löwdin's projections of the states", "program": "our DFT code", "known_error": "In our tests on 61 crystals, our DFT code and VASP agreed within 0.05 eV on a centre and 1 point on a share nine times in ten, but another choice of orbitals often changes a share by 10 to 60% of itself, and typically moves a centre by 0.1 eV, or by 0.3 for an early metal's d and 0.7 for a metal's p."}, "notes": ["Our DFT code projects the states on free atoms' orbitals, made orthogonal by Löwdin's method, and our own script averages over energy, so counts and shares are approximate.", "A shell's centre is the mean energy of the middle 80% of its filled states, over all its element's atoms, and its marks are the means around their 10% and 90% points. Its count includes its share of the bonds, so a formally empty shell has one too.", "Energies are from the Fermi level, and states are counted down to −12 eV. A shell may have gaps between its marks, so its centre is a mean and needn't be a level. Weight in a distant band can pull a mark far out, and the centre too.", "Densities of states are of both spins, and are converged to about 5%, except beside narrow peaks and in dips. Those at the Fermi level are averaged over about 0.1 eV, so beside a steep edge they take in its tail.", "The rest of the states lies in shells that aren't named, such as most elements' outer s, or in no orbital, as between the atoms. Most metals' empty p shells aren't projected on, so their neighbours' counts and shares take in part of that weight.", "These states are calculated without spin–orbit coupling, which would split Ir 5d.", "The remaining notes are on the crystal's structure and ground state.", "r²SCAN puts the magnetic metals Cr, Fe and Co too low in energy beside many of their compounds, so one that has been made can seem unstable, most of all where that element is among its competing phases.", "r²SCAN can give a metal moments that are too large, or that the real one lacks, and can choose the wrong order."], "structure": {"cell": {"a": 13.062, "b": 5.558, "c": 4.413, "beta": 97.33}, "sites": [["Fe", "2a", 0, 0, 0], ["Fe", "4i", 0.1671, 0, 0.6671], ["Fe", "4i", 0.333, 0, 0.3323], ["Co", "2b", 0, 0.5, 0], ["Ir", "4h", 0, 0.2503, 0.5], ["Ir", "8j", 0.1667, 0.2503, 0.1673]], "relaxed_in": "r²SCAN", "starting_structure": "a calculated one from the Alexandria database"}, "values": {"filled_shells": {"Fe 3d": {"electrons_per_atom": 6.5, "centre_eV": -3.63, "lower_mark_eV": -5.7, "upper_mark_eV": -1.1}, "Co 3d": {"electrons_per_atom": 7.5, "centre_eV": -3.66, "lower_mark_eV": -5.7, "upper_mark_eV": -1.3}, "Ir 5d": {"electrons_per_atom": 8.1, "centre_eV": -3.36, "lower_mark_eV": -5.9, "upper_mark_eV": -0.8}}, "states_at_the_fermi_level_per_eV_per_atom": 0.56, "mean_states_per_eV_per_atom_in_ranges_from_the_fermi_level": {"−1.5 to 0 eV": 0.96, "−0.3 to 0 eV": 0.59, "0 to 0.3 eV": 0.56, "0 to 1.5 eV": 1.05}, "shares_at_the_fermi_level_percent": {"Ir 5d": 55, "Fe 3d": 26, "Co 3d": 8, "the rest": 10}, "states_at_the_fermi_level_per_eV_per_atom_of_its_element": {"Fe 3d": 0.36, "Co 3d": 0.55, "Ir 5d": 0.61}}, "ground_state": {"method": "r²SCAN", "program": "our DFT code", "energy_above_hull_meV_per_atom": 35, "magnetic_order": "ferrimagnetic"}, "notes_on_the_results": {"notes": ["Within 1.5 eV of the Fermi level the density of states, per eV and atom and averaged over about 0.1 eV, is highest (2.21) at the upper end of that range. Within 1.5 eV of the Fermi level it is lowest (0.56) at +0.15 eV."]}, "run_times": {"this_property": ["Our DFT code, r²SCAN single point with density of states (12 atoms, 392 k-points, 2,535-point k-mesh for the density of states, spin-polarised): 3.4 min on 16 vCPUs (AMD EPYC)."]}}